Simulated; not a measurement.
{"formula": "C2H5N9O", "space_group": "P2_1/c", "property": "spin–orbit splittings at the band edges", "method": {"name": "r²SCAN with spin–orbit coupling", "program": "dft", "known_error": "In our tests on 11 semiconductors with no atom heavier than tellurium, r²SCAN's split-off energies were typically 5% under the measured ones (in Carrier and Wei, arXiv:cond-mat/0403409), while its gaps are usually too narrow, and its spin splittings have had only one test against measurement (Sakano et al., arXiv:1205.3005)."}, "notes": ["The bands, and so the gap, were made self-consistent with spin–orbit coupling, with no atom moved.", "The crystal has an inversion, which with time reversal keeps every level twofold, so no band's spins are split.", "Coordinates of k are in the reciprocal axes of the conventional cell.", "The remaining notes are on the crystal's structure and ground state.", "In a crystal of molecules, the gap in r²SCAN+rVV10 was typically 35 to 45% narrower than by G₀W₀ in our tests."], "structure": {"cell": {"a": 9.255, "b": 10.466, "c": 6.559, "beta": 90.31}, "sites": [["C", "4e", 0.1594, 0.1317, 0.4359], ["C", "4e", 0.3307, 0.5236, 0.8289], ["H", "4e", 0.1235, 0.561, 0.9372], ["H", "4e", 0.1368, 0.6413, 0.3759], ["H", "4e", 0.2851, 0.5689, 0.3211], ["H", "4e", 0.3136, 0.7324, 0.8007], ["H", "4e", 0.3432, 0.2502, 0.3563], ["O", "4e", 0.2265, 0.6456, 0.2981], ["N", "4e", 0.0305, 0.1664, 0.5048], ["N", "4e", 0.0337, 0.2049, 1.0128], ["N", "4e", 0.1562, 0.1603, 0.955], ["N", "4e", 0.1982, 0.0093, 0.3995], ["N", "4e", 0.2382, 0.2376, 0.406], ["N", "4e", 0.3722, 0.6437, 0.7903], ["N", "4e", 0.4383, 0.056, 0.2877], ["N", "4e", 0.454, 0.0198, 0.7773], ["N", "4e", 0.4914, 0.1382, 0.7767]], "relaxed_in": "r²SCAN+rVV10", "starting_structure": "a measured one from the Crystallography Open Database"}, "values": {"r²SCAN_gap_without_the_coupling_eV": 4.16, "r²SCAN_gap_with_the_coupling_eV": 4.16, "valence_top_at": "zone-boundary point k = (0.5, 0, 0)", "conduction_bottom_at": "near k = (0, 0.17, 0)", "valence_spin_splitting_meV": 0, "valence_spin_splitting_coefficient_α_eV_Å": 0, "conduction_spin_splitting_meV": 0, "conduction_spin_splitting_coefficient_α_eV_Å": 0}, "ground_state": {"method": "r²SCAN+rVV10", "program": "dft", "energy_above_hull_meV_per_atom": 263, "magnetic_order": "none"}, "notes_on_the_results": {"notes": ["Without the coupling, neither edge is a threefold level that lies clear of the other bands, so no split-off energy is given.", "The remaining notes are on the crystal's structure and ground state.", "Its volume ends 5% smaller than in the measured structure from which it began. The calculation leaves out thermal and zero-point expansion."]}, "run_times": {"this_property": ["r²SCAN single point, 2 runs (68 atoms): 8 s (16 k-points) and 22 s (60 k-points) on 16 vCPUs.", "r²SCAN single point with band energies, 3 runs (68 atoms, 16 k-points): from 12 s (bands at 24 k-points) to 45 s (bands at 69 k-points) on 16 vCPUs, summing to 73 s.", "r²SCAN+SOC single point with band energies (68 atoms, 16 k-points, with a search for the band edges over many further k-points): 26 s on 16 vCPUs (AMD EPYC).", "Together these used 34 vCPU-minutes."]}}